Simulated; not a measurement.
{"material": "amorphous Si₈₄B₁₀La₆ oxynitride with 67% N", "family": "silicate glasses and oxynitrides", "design": {"base": "Si", "second": "La", "second_percent": 6, "third": "B", "third_percent": 10, "fourth": null, "fourth_percent": 0, "nitrogen": 67}, "nominal_atomic_percent": {"B": 4.1, "La": 2.46, "N": 39.52, "O": 19.47, "Si": 34.45}, "method": "One cell of this glass, which learned potentials quenched from the melt and DFT then relaxed. One cell's values scatter about the glass's. Springs kept the hot anions from pairing. So fast a quench leaves more disorder than a real glass has, and the composition may really crystallise or unmix. VASP then calculated the cells in r²SCAN+rVV10 at one k-point, without spin. A cell counts as relaxed if no force is over 0.15 eV/Å. A learned potential proposes how the ions follow a strain or a field, and directions in which it slides are pinned. That can leave one cell's modulus a fifth too high. The moduli are Voigt's averages, an upper bound. Neighbours are counted within 1.32 times the cation's usual distance to its three nearest anions, and their means are over the cations. The mean bond length averages each kind of bond's median. The formation energy is from the elements' crystals and molecules, whose runs had their own cutoff and k-meshes, with no correction. The electrons' responses are plain r²SCAN's. The spectrum is of independent electrons on a finer mesh, with the empty bands raised by HSE06's shift. Tauc's line is fitted where α is 30,000 to 200,000 per cm, and no gap is given where it ends well below the cells' lowest transitions. The index is at 633 nm, from ε∞ in a finite field, with that spectrum's dispersion.", "check_against_measurements": {"summary": "Against measurements on dense films and bulk glasses of oxides and oxynitrides, this method's mean error, and its root-mean-square error in a change, were: density 1% low and 5% (45 cases); Young's modulus 18% low and 21% (29 cases); index 1% high and 3% (34 cases); dielectric constant κ 3% low and 37% (76 cases); Tauc gap 13% low and 23% (31 cases, and 1 with no value). Over amorphous materials of all sorts, they were 1% high and 2% for 50 bond lengths, and 1% high and 13% for 53 coordination numbers. No formation energy or thermal conductivity was compared.", "properties": {"density": {"bar": "met", "least_change_taken_as_resolved": "12%"}, "Young's modulus": {"bar": "missed, with an error in a change of 21% (23% among films), against a bar of 11% and 64% for predicting no change", "least_change_taken_as_resolved": "26%"}, "refractive index": {"bar": "missed, with an error in a change of 4.1% among films, against a bar of 3.5% and 19% for predicting no change", "least_change_taken_as_resolved": "7%"}, "dielectric constant κ": {"bar": "missed, with an error in a change of 37% (45% among films), against a bar of 15% and 90% for predicting no change", "least_change_taken_as_resolved": "57%"}, "Tauc gap": {"bar": "missed, with an error in a change of 23%, against a bar of 9% and 39% for predicting no change", "least_change_taken_as_resolved": "26%"}, "mean bond length": {"bar": "missed, with an error in a change of 2.7% among films, against a bar of 2% and 22% for predicting no change", "least_change_taken_as_resolved": "4%"}, "mean coordination number": {"bar": "missed, with an error in a change of 13% (15% among films), against a bar of 10% and 69% for predicting no change", "least_change_taken_as_resolved": "17%"}}}, "atoms_in_the_cell": {"B": 4, "La": 2, "N": 40, "O": 19, "Si": 35}, "density_g_per_cm3": 3.057, "youngs_modulus_gpa": 169.063, "mean_coordination": 4.073, "mean_bond_length_angstrom": 1.768, "formation_energy_ev_per_atom": -1.585, "bulk_modulus_gpa": 112.661, "shear_modulus_gpa": 67.631, "failures": [], "structure_from_the_learned_potential": {"cubic_cell_side_angstrom": 10.576, "positions_angstrom": {"B": [[3.316, 1.726, 7.881], [2.289, 2.364, 9.94], [6.482, 3.577, 0.085], [4.696, 4.358, 5.061]], "La": [[5.041, 0.682, 5.071], [3.291, 10.443, 0.877]], "N": [[9.118, 5.153, 6.281], [9.652, 4.531, 8.791], [1.273, 3.085, 9.151], [2.087, 1.922, 0.649], [3.872, 6.622, 0.231], [9.956, 2.44, 7.015], [8.756, 2.516, 4.955], [2.97, 9.887, 5.401], [4.415, 7.523, 5.653], [10.331, 2.218, 2.896], [2.076, 6.023, 2.2], [0.072, 8.163, 2.755], [10.446, 7.122, 7.949], [6.59, 7.71, 10.388], [7.332, 0.661, 6.546], [4.903, 4.768, 6.436], [4.401, 2.075, 7.046], [7.838, 3.772, 2.643], [1.601, 7.017, 4.689], [4.498, 9.28, 9.604], [0.838, 0.506, 4.901], [9.464, 7.817, 5.431], [2.499, 6.116, 6.969], [2.8, 8.816, 3.199], [3.423, 4.822, 4.478], [1.915, 1.095, 7.524], [6.818, 1.149, 3.116], [6.911, 6.554, 5.074], [7.838, 8.892, 2.185], [10.016, 3.51, 0.664], [7.405, 10.072, 9.223], [6.279, 9.324, 4.404], [5.761, 3.237, 4.82], [1.105, 8.947, 6.948], [7.239, 3.254, 7.284], [4.986, 6.728, 8.369], [7.662, 3.233, 9.93], [8.302, 1.039, 0.761], [9.829, 1.201, 9.358], [5.985, 4.945, 10.446]], "O": [[9.587, 5.938, 3.886], [9.143, 9.562, 7.515], [2.031, 3.317, 2.808], [5.873, 10.461, 0.846], [1.346, 0.356, 2.411], [7.62, 5.786, 8.437], [1.191, 5.55, 10.243], [8.76, 6.906, 1.164], [1.75, 8.035, 0.825], [8.972, 10.469, 3.976], [2.449, 7.734, 8.988], [5.93, 2.577, 0.874], [9.724, 9.298, 0.249], [3.42, 1.915, 9.269], [4.274, 4.531, 1.948], [6.65, 8.619, 6.949], [0.898, 4.273, 5.431], [6.024, 6.539, 2.081], [3.532, 0.83, 3.282]], "Si": [[5.018, 5.674, 1.097], [4.274, 6.274, 6.885], [8.498, 6.333, 5.127], [9.983, 3.719, 5.836], [2.064, 5.464, 5.414], [3.061, 8.239, 4.839], [1.571, 7.423, 7.686], [4.025, 7.695, 9.432], [5.592, 3.227, 6.697], [10.5, 7.291, 4.199], [6.316, 6.323, 9.37], [1.711, 7.723, 2.478], [2.212, 6.463, 0.532], [6.721, 1.219, 1.392], [6.092, 9.395, 10.083], [9.471, 5.819, 7.785], [8.862, 10.49, 10.093], [2.242, 10.508, 3.798], [0.481, 1.871, 8.221], [7.195, 2.797, 3.851], [8.269, 1.998, 6.617], [6.159, 7.988, 5.426], [9.002, 2.3, 10.442], [1.656, 10.462, 6.329], [7.522, 9.881, 7.482], [9.946, 1.158, 4.215], [9.41, 8.389, 1.593], [7.975, 4.093, 8.551], [7.468, 10.009, 3.478], [10.063, 8.452, 6.861], [1.318, 2.02, 2.109], [7.208, 7.44, 1.427], [0.309, 4.238, 9.931], [2.923, 4.65, 2.836], [9.358, 3.418, 2.227]]}}, "structure_relaxed_by_dft": {"cubic_cell_side_angstrom": 10.561, "positions_angstrom": {"B": [[3.322, 1.715, 7.875], [2.295, 2.355, 9.931], [6.478, 3.571, 0.1], [4.686, 4.353, 5.047]], "La": [[5.024, 0.678, 5.04], [3.293, 10.422, 0.881]], "N": [[9.105, 5.146, 6.274], [9.65, 4.517, 8.776], [1.283, 3.087, 9.148], [2.077, 1.882, 0.645], [3.868, 6.62, 0.229], [9.949, 2.427, 7.002], [8.734, 2.517, 4.95], [2.971, 9.885, 5.391], [4.402, 7.51, 5.655], [10.32, 2.221, 2.913], [2.078, 6.027, 2.193], [0.074, 8.17, 2.759], [10.404, 7.13, 7.941], [6.579, 7.696, 10.374], [7.309, 0.669, 6.517], [4.876, 4.752, 6.431], [4.388, 2.052, 7.015], [7.819, 3.754, 2.621], [1.6, 7.008, 4.671], [4.492, 9.28, 9.582], [0.834, 0.511, 4.907], [9.442, 7.797, 5.422], [2.476, 6.099, 6.963], [2.797, 8.813, 3.197], [3.412, 4.815, 4.467], [1.913, 1.088, 7.532], [6.812, 1.136, 3.12], [6.892, 6.528, 5.065], [7.839, 8.868, 2.19], [10.018, 3.507, 0.675], [7.4, 10.053, 9.199], [6.259, 9.3, 4.39], [5.766, 3.229, 4.823], [1.107, 8.929, 6.926], [7.226, 3.251, 7.291], [4.98, 6.717, 8.357], [7.662, 3.237, 9.938], [8.288, 1.029, 0.762], [9.828, 1.199, 9.36], [5.98, 4.937, 10.426]], "O": [[9.568, 5.928, 3.86], [9.141, 9.594, 7.473], [2.016, 3.329, 2.772], [5.873, 10.428, 0.855], [1.327, 0.339, 2.409], [7.627, 5.788, 8.426], [1.185, 5.563, 10.219], [8.76, 6.889, 1.149], [1.747, 8.041, 0.818], [8.962, 10.451, 3.988], [2.444, 7.724, 8.974], [5.918, 2.563, 0.88], [9.714, 9.274, 0.234], [3.435, 1.917, 9.262], [4.266, 4.519, 1.936], [6.655, 8.602, 6.931], [0.892, 4.261, 5.404], [6.021, 6.527, 2.079], [3.504, 0.869, 3.274]], "Si": [[5.011, 5.667, 1.089], [4.252, 6.259, 6.882], [8.481, 6.31, 5.113], [9.964, 3.715, 5.831], [2.055, 5.453, 5.404], [3.06, 8.232, 4.834], [1.554, 7.412, 7.68], [4.021, 7.69, 9.416], [5.582, 3.218, 6.697], [10.485, 7.281, 4.191], [6.315, 6.316, 9.352], [1.711, 7.722, 2.474], [2.209, 6.466, 0.525], [6.71, 1.208, 1.398], [6.086, 9.383, 10.062], [9.446, 5.812, 7.781], [8.853, 10.477, 10.075], [2.23, 10.497, 3.795], [0.484, 1.87, 8.222], [7.189, 2.784, 3.839], [8.249, 2.002, 6.614], [6.144, 7.966, 5.414], [8.997, 2.294, 10.446], [1.659, 10.449, 6.324], [7.511, 9.88, 7.461], [9.929, 1.162, 4.225], [9.407, 8.374, 1.586], [7.975, 4.077, 8.555], [7.461, 9.984, 3.479], [10.046, 8.456, 6.844], [1.313, 2.009, 2.106], [7.207, 7.427, 1.424], [0.315, 4.237, 9.923], [2.916, 4.653, 2.824], [9.359, 3.435, 2.24]]}}, "run_times": ["melt and quench on the learned potential PET-MAD-S 1.6 (with VASP's single points, to correct its pressure), 6 runs (100 atoms): 3,935 to 10,123 s each on 4 vCPUs (AMD EPYC, Intel Xeon).", "r²SCAN+rVV10 relaxation in VASP, 6 runs (100 atoms): 327 to 1,497 s each on 16 vCPUs (AMD EPYC, Intel Xeon).", "r²SCAN response to a field in VASP, 4 runs (100 atoms): 757 to 1,715 s each on 16 vCPUs (AMD EPYC, Intel Xeon).", "r²SCAN+rVV10 force constants in VASP, 4 runs (100 atoms): 401 to 630 s each on 16 vCPUs (AMD EPYC, Intel Xeon).", "r²SCAN+rVV10 elastic constants in VASP, 6 runs (100 atoms): 627 to 1,756 s each on 16 vCPUs (AMD EPYC, Intel Xeon).", "HSE06 levels in VASP, 4 runs (100 atoms): 141 to 226 s each on 16 vCPUs (AMD EPYC, Intel Xeon).", "r²SCAN optical spectrum in VASP, 4 runs (100 atoms): 419 to 682 s each on 16 vCPUs (AMD EPYC, Intel Xeon)."]}